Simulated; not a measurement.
{"material": "amorphous SiO₂/largely crystalline HfO₂ with an oxide layer of 50% Al and 50% P", "family": "dipole layers between amorphous silica and largely crystalline hafnia", "design": {"dopant": "P", "codopant": "Al", "share": 50}, "added_cations_1e14_per_cm2": {"Al": 3.63, "P": 3.63}, "method": "Learned potentials made this structure. NEP89 quenched the two films, and PET-MAD relaxed them, and then, with every mass set to 25 u, melted the middle of the stack at 5000 K, held it at 3200 K for 4.5 ps, cooled it to 1400 K in 9 ps and then to 100 K, and relaxed it. r²SCAN at 500 eV (PAW, Γ point, dipole correction) then relaxed it for up to 12 steps, towards 0.12 eV/Å. Atoms tagged 0 stayed where the potentials put them, and those tagged 2 moved as one body. The undoped stacks' and crystalline oxides' values were calculated beforehand in the DFT code, with the same PAW files. A threshold shift is the vacuum step of a blank, which is the same stack with a layer of HfO₂, less this stack's. In trials with P alone, no chain of bonds joined the silica to the hafnia in 3 of 16 cells. The shift of such a cell is that of two separate faces with the oxide between them, and not of a bonded gate stack.", "check_against_measurements": "This method missed its check: for six elements, differences between mean shifts were 0.32 V off, where 0.25 was allowed and predicting no change gives 0.44. That supports a large change's direction, and not its size. The other quantities are unchecked. Measured with Al alone, in other stacks: +40 mV for each 10¹⁴/cm² (Suarez-Segovia et al., IEEE Electron Device Letters), and +0.12 V for 0.56 nm of its oxide (Zheng et al., IEEE Transactions on Electron Devices, 2022). No measured shift was compared for P.", "limits": "There is no silicon channel, gate metal or fixed charge, and the layer was put at the interface by hand. The potentials have no explicit long-range electrostatics. PET-MAD's energies favour large dipoles more than r²SCAN's do, so it probably exaggerates differences between layers. The slab's free faces can set its gap. The melt's height is fixed by an assumed volume for each oxide, which the added thickness mostly repeats.", "note": "This is one small glass. Its step scatters from glass to glass by 0.6 to 1.2 V, depending on the layer, so only the mean of many is a prediction. A state's shares are as the DFT code divides it among the atoms, and another division would give other shares.", "zero_of_the_shifts": "The blank only adds HfO₂ to HfO₂, which should shift nothing, yet its vacuum step lies 0.26 ± 0.05 V from that of the stack with no layer, for an unknown cause. So the zero of these shifts is unsure by about that much, and those from the blank were mostly more negative than the measured ones. This layer's mean shift is negative from the blank and positive from the stack with no layer, so the calculation doesn't show which way it moves a threshold.", "threshold_shift_of_all_cells_V": {"mean": -0.025, "standard_error": 0.11, "cells": 124, "mean_from_the_stack_with_no_layer": 0.246}, "r2SCAN": {"vacuum_step_hafnia_less_silica_eV": -2.771, "slab_gap_eV": 3.611, "highest_filled_state_shares": {"O": 0.96, "Si": 0.04, "Hf": 0.0, "Al": 0.0, "P": 0.0}, "lowest_empty_state_shares": {"O": 0.39, "Si": 0.0, "Hf": 0.6, "Al": 0.0, "P": 0.0}, "threshold_shift_V": 1.278, "largest_force_left_eV_per_angstrom": 0.095, "dopants": {"Al": {"effective_coordination_number": 3.58, "oxygen_bond_angstrom": 1.743, "share_of_its_oxygens_on_Si": 0.38, "share_of_its_oxygens_on_Hf": 0.15}, "P": {"effective_coordination_number": 3.9, "oxygen_bond_angstrom": 1.536, "share_of_its_oxygens_on_Si": 0.06, "share_of_its_oxygens_on_Hf": 0.56}}, "Si_O_Si_bridges": 45, "oxygens_on_one_Si": 6, "O_O_bonds": 0}, "HSE06_on_that_structure": {"vacuum_step_hafnia_less_silica_eV": -2.906, "slab_gap_eV": 4.767}, "structure_from_the_learned_potentials": {"cell_angstrom": [10.5, 10.5, 30.0], "elements": "O Si Si O O Si Si O O Si O O Si O O O O O Si O O O O O O O O O Si O O Si O O O Si Si O O O Si O O O Si O O Si O O Si Si Si O Si O O O O Si O O Si Si Si O Si Si O O O O Hf Hf O Hf Hf O O O Hf Hf O O O O O O O O O O Hf O O O Hf Hf Hf O O O O O O Hf O Hf O O O O O O O O O Hf Hf Hf O O O Hf O O O Hf O O Hf Hf Hf O O Hf O O Hf O O Hf O Hf O Al Al O P O O O O P O O P P Al O O O O O O Al O O", "tags": "100010111110100100110000101010101110111100001000010111000110101000100110121112112212122212122221121221112221121211222221211111121211212222111122111111111111111111111111", "positions_angstrom": [[10.159, 0.12, 10.141], [2.773, 7.508, 6.336], [5.548, 6.995, 7.14], [3.584, 1.217, 8.081], [2.658, 0.915, 10.37], [3.217, 6.475, 8.847], [0.124, 4.803, 10.734], [3.152, 2.625, 12.287], [4.834, 10.041, 9.635], [4.866, 9.93, 12.726], [8.382, 2.447, 9.428], [2.497, 7.604, 7.936], [2.48, 1.192, 11.954], [8.548, 8.969, 6.178], [0.393, 4.509, 6.915], [0.898, 1.216, 12.234], [6.854, 7.806, 7.652], [10.115, 5.268, 9.278], [4.023, 0.923, 9.537], [5.026, 9.364, 14.208], [9.142, 8.653, 8.749], [6.147, 5.694, 6.379], [2.276, 0.732, 5.949], [8.913, 0.657, 7.716], [1.529, 3.999, 10.772], [10.33, 0.14, 5.571], [8.752, 1.6, 11.842], [8.212, 4.478, 7.622], [10.001, 0.512, 11.727], [4.796, 1.503, 5.799], [9.387, 4.022, 11.395], [2.027, 4.667, 6.869], [2.806, 6.784, 10.393], [5.534, 8.789, 11.669], [5.088, 2.038, 9.983], [0.05, 9.358, 9.169], [5.483, 3.585, 9.883], [3.337, 10.481, 12.647], [5.832, 0.573, 12.041], [1.711, 7.851, 12.726], [6.69, 4.342, 7.079], [7.545, 0.778, 5.455], [4.416, 7.71, 6.184], [2.776, 3.269, 6.459], [6.052, 10.061, 10.721], [5.593, 3.934, 8.222], [2.401, 5.958, 5.901], [9.656, 5.201, 7.73], [9.346, 6.672, 7.12], [9.869, 9.69, 12.645], [8.824, 0.057, 6.184], [2.971, 4.083, 11.579], [1.474, 7.338, 11.159], [0.903, 8.433, 10.16], [1.202, 10.078, 6.276], [2.55, 5.073, 8.357], [4.798, 6.534, 8.501], [0.372, 6.203, 11.49], [4.223, 4.375, 10.533], [6.364, 1.635, 6.212], [6.808, 3.679, 10.88], [6.475, 1.238, 7.794], [8.284, 2.923, 10.984], [3.366, 1.736, 6.566], [7.773, 1.135, 8.778], [0.888, 9.844, 7.867], [5.002, 7.854, 14.807], [8.456, 7.984, 7.444], [6.737, 3.186, 5.967], [1.019, 1.744, 18.877], [7.37, 0.002, 9.905], [1.851, 8.677, 5.683], [4.666, 3.099, 20.435], [4.586, 2.148, 24.119], [9.614, 9.692, 20.682], [8.136, 3.586, 20.424], [1.136, 8.326, 20.411], [2.835, 1.0, 24.543], [9.642, 2.032, 20.543], [7.489, 9.402, 18.587], [2.833, 10.066, 23.016], [6.338, 10.064, 23.014], [3.597, 7.137, 14.66], [4.586, 3.401, 22.537], [4.436, 4.486, 18.94], [6.338, 8.691, 24.484], [9.836, 8.69, 24.495], [8.097, 8.653, 22.533], [4.718, 1.472, 19.033], [2.834, 6.252, 24.544], [6.199, 9.812, 20.849], [4.586, 0.676, 22.728], [9.833, 4.81, 23.02], [8.085, 5.929, 22.724], [6.337, 0.999, 24.542], [2.959, 9.808, 20.846], [8.216, 7.967, 20.407], [4.585, 7.399, 24.116], [2.777, 5.661, 19.331], [1.078, 8.653, 22.533], [8.088, 3.403, 22.535], [1.142, 9.771, 19.042], [6.858, 5.992, 17.07], [6.6, 2.055, 20.677], [1.085, 0.68, 22.727], [2.832, 4.812, 23.022], [4.584, 5.926, 22.729], [0.99, 3.116, 20.428], [0.023, 7.862, 15.02], [6.337, 3.441, 24.49], [2.835, 2.104, 20.555], [8.088, 0.68, 22.724], [2.964, 7.219, 20.688], [9.946, 4.53, 20.882], [1.084, 3.401, 22.54], [2.831, 8.692, 24.484], [6.336, 6.251, 24.543], [8.088, 2.146, 24.118], [6.336, 4.813, 23.019], [6.206, 5.618, 18.807], [4.587, 8.651, 22.533], [6.254, 4.545, 20.899], [4.2, 6.923, 18.257], [6.436, 0.633, 19.354], [6.201, 7.293, 20.104], [8.12, 5.735, 19.614], [1.217, 4.466, 18.915], [8.087, 7.399, 24.115], [9.979, 7.129, 20.7], [9.831, 3.438, 24.494], [9.977, 0.539, 19.153], [2.756, 0.634, 19.086], [1.082, 7.4, 24.117], [2.826, 4.538, 20.963], [9.832, 6.247, 24.545], [9.836, 10.061, 23.018], [9.835, 0.996, 24.545], [1.083, 5.927, 22.729], [4.568, 8.415, 20.537], [7.991, 8.337, 16.244], [7.954, 2.944, 16.202], [10.068, 5.778, 18.814], [2.835, 3.441, 24.495], [1.085, 2.146, 24.122], [9.134, 7.781, 18.44], [2.354, 6.386, 13.745], [0.532, 8.977, 13.725], [0.984, 5.653, 14.604], [4.074, 8.271, 17.502], [1.261, 6.976, 18.901], [6.272, 6.989, 14.466], [9.548, 10.017, 17.331], [4.381, 9.337, 18.612], [8.062, 2.994, 17.647], [8.111, 1.52, 18.364], [2.818, 0.704, 17.123], [8.552, 8.888, 17.514], [10.322, 6.359, 15.307], [7.508, 6.68, 15.612], [10.335, 6.023, 16.807], [2.702, 8.491, 16.909], [8.917, 5.978, 14.818], [9.249, 3.718, 18.36], [1.434, 10.076, 14.669], [5.162, 8.323, 16.446], [2.15, 10.016, 16.15], [2.953, 5.218, 12.677], [6.871, 3.578, 18.511]]}, "structure_after_r2SCAN": {"cell_angstrom": [10.5, 10.5, 30.0], "elements": "O Si Si O O Si Si O O Si O O Si O O O O O Si O O O O O O O O O Si O O Si O O O Si Si O O O Si O O O Si O O Si O O Si Si Si O Si O O O O Si O O Si Si Si O Si Si O O O O Hf Hf O Hf Hf O O O Hf Hf O O O O O O O O O O Hf O O O Hf Hf Hf O O O O O O Hf O Hf O O O O O O O O O Hf Hf Hf O O O Hf O O O Hf O O Hf Hf Hf O O Hf O O Hf O O Hf O Hf O Al Al O P O O O O P O O P P Al O O O O O O Al O O", "tags": "100010111110100100110000101010101110111100001000010111000110101000100110121112112212122212122221121221112221121211222221211111121211212222111122111111111111111111111111", "positions_angstrom": [[10.176, 0.117, 10.164], [2.773, 7.508, 6.336], [5.548, 6.995, 7.14], [3.584, 1.217, 8.081], [2.664, 0.99, 10.387], [3.217, 6.475, 8.847], [0.134, 4.843, 10.741], [3.171, 2.698, 12.328], [4.822, 10.074, 9.691], [4.894, 10.047, 12.779], [8.406, 2.437, 9.434], [2.497, 7.604, 7.936], [2.502, 1.272, 11.966], [8.548, 8.969, 6.178], [0.393, 4.509, 6.915], [0.92, 1.288, 12.238], [6.854, 7.806, 7.652], [10.115, 5.268, 9.278], [4.021, 0.957, 9.541], [5.075, 9.539, 14.293], [9.142, 8.653, 8.749], [6.147, 5.694, 6.379], [2.276, 0.732, 5.949], [8.913, 0.657, 7.716], [1.56, 4.069, 10.809], [10.33, 0.14, 5.571], [8.776, 1.612, 11.852], [8.212, 4.478, 7.622], [10.04, 0.544, 11.74], [4.796, 1.503, 5.799], [9.41, 4.034, 11.396], [2.027, 4.667, 6.869], [2.81, 6.788, 10.399], [5.55, 8.878, 11.762], [5.088, 2.066, 9.988], [0.05, 9.358, 9.169], [5.494, 3.608, 9.885], [3.357, 10.564, 12.678], [5.848, 0.675, 12.063], [1.77, 7.9, 12.743], [6.69, 4.342, 7.079], [7.545, 0.778, 5.455], [4.416, 7.71, 6.184], [2.776, 3.269, 6.459], [6.048, 10.126, 10.764], [5.593, 3.934, 8.222], [2.401, 5.958, 5.901], [9.656, 5.201, 7.73], [9.346, 6.672, 7.12], [9.969, 9.751, 12.715], [8.824, 0.057, 6.184], [3.004, 4.152, 11.605], [1.491, 7.365, 11.172], [0.917, 8.448, 10.168], [1.202, 10.078, 6.276], [2.55, 5.073, 8.357], [4.798, 6.534, 8.501], [0.378, 6.244, 11.51], [4.25, 4.413, 10.554], [6.364, 1.635, 6.212], [6.828, 3.679, 10.873], [6.475, 1.238, 7.794], [8.305, 2.933, 10.982], [3.366, 1.736, 6.566], [7.773, 1.135, 8.778], [0.888, 9.844, 7.867], [5.107, 8.024, 14.875], [8.456, 7.984, 7.444], [6.737, 3.186, 5.967], [1.196, 1.913, 19.029], [7.367, 0.016, 9.926], [1.851, 8.677, 5.683], [4.856, 3.258, 20.586], [4.78, 2.297, 24.273], [9.791, 9.865, 20.847], [8.332, 3.764, 20.578], [1.326, 8.48, 20.569], [3.029, 1.149, 24.697], [9.83, 2.199, 20.695], [7.687, 9.583, 18.743], [3.027, 10.215, 23.17], [6.533, 10.213, 23.168], [3.722, 7.267, 14.695], [4.78, 3.55, 22.692], [4.635, 4.649, 19.114], [6.532, 8.84, 24.638], [10.03, 8.84, 24.65], [8.291, 8.802, 22.687], [4.903, 1.626, 19.188], [3.028, 6.402, 24.699], [6.386, 9.996, 20.998], [4.78, 0.826, 22.882], [10.028, 4.96, 23.174], [8.28, 6.078, 22.879], [6.531, 1.148, 24.696], [3.159, 9.982, 20.998], [8.408, 8.134, 20.552], [4.78, 7.548, 24.27], [2.973, 5.83, 19.476], [1.272, 8.802, 22.687], [8.282, 3.552, 22.69], [1.321, 9.943, 19.229], [7.042, 6.217, 17.22], [6.793, 2.228, 20.82], [1.279, 0.829, 22.881], [3.026, 4.961, 23.177], [4.778, 6.075, 22.884], [1.182, 3.291, 20.57], [0.175, 8.012, 15.116], [6.531, 3.59, 24.644], [3.022, 2.276, 20.687], [8.282, 0.829, 22.878], [3.176, 7.387, 20.825], [10.134, 4.695, 21.047], [1.279, 3.551, 22.694], [3.026, 8.841, 24.638], [6.53, 6.4, 24.697], [8.282, 2.296, 24.272], [6.53, 4.962, 23.174], [6.401, 5.792, 18.942], [4.781, 8.8, 22.687], [6.453, 4.71, 21.053], [4.361, 7.071, 18.343], [6.631, 0.819, 19.498], [6.38, 7.465, 20.245], [8.315, 5.915, 19.751], [1.411, 4.64, 19.067], [8.281, 7.548, 24.27], [10.164, 7.303, 20.862], [10.026, 3.588, 24.648], [10.161, 0.71, 19.311], [2.934, 0.799, 19.202], [1.276, 7.549, 24.271], [3.01, 4.712, 21.117], [10.027, 6.396, 24.699], [10.03, 10.21, 23.172], [10.03, 1.145, 24.699], [1.277, 6.076, 22.883], [4.76, 8.607, 20.678], [8.165, 8.539, 16.394], [8.188, 3.16, 16.344], [10.259, 5.955, 18.921], [3.03, 3.591, 24.649], [1.279, 2.295, 24.276], [9.339, 7.962, 18.584], [2.474, 6.49, 13.775], [0.678, 9.091, 13.77], [1.116, 5.794, 14.704], [4.22, 8.427, 17.609], [1.444, 7.145, 19.062], [6.417, 7.198, 14.591], [9.746, 10.195, 17.485], [4.536, 9.484, 18.73], [8.272, 3.181, 17.788], [8.305, 1.707, 18.5], [2.945, 0.836, 17.245], [8.746, 9.071, 17.664], [10.476, 6.518, 15.419], [7.65, 6.9, 15.738], [10.529, 6.199, 16.931], [2.842, 8.649, 17.03], [9.053, 6.146, 14.983], [9.453, 3.891, 18.527], [1.586, 10.172, 14.745], [5.275, 8.497, 16.525], [2.325, 10.163, 16.212], [3.01, 5.285, 12.718], [7.08, 3.766, 18.651]]}, "run_times": ["melt and quench of 2 cells with the learned potential PET-MAD, 64 runs (168 atoms): 2,604 to 7,128 s each on 4 vCPUs (AMD EPYC, Intel Xeon).", "r²SCAN relaxation, 127 runs (168 atoms): 114 to 1,436 s each on 16 vCPUs (AMD EPYC, Intel Xeon).", "HSE06 single point, 4 runs (168 atoms): 409 to 771 s each on 16 vCPUs (AMD EPYC, Intel Xeon)."]}